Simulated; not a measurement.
{"formula": "Mn(NH3)2Cl2", "space_group": "C2/m", "property": "effective masses", "method": {"name": "r²SCAN+U+rVV10 without spin–orbit coupling or phonons, as the bare bands' conductivity masses, averaged over each edge's carriers at 300 K", "program": "The DFT code and BoltzTraP2 26.3.1"}, "notes": ["A carrier's mass is the harmonic mean over directions.", "The distance to the next band is the least at one k-point, among the states within 0.1 eV of the edge.", "The moments are held in their order, which a real crystal may have lost at 300 K. Another order, even of nearly the same energy, can halve or double a heavy mass.", "Values are capped at 50 mₑ. A heavier mass is only rough, and the interpolation's noise can make it far too light.", "These masses can depend strongly on the U, and with the same U two codes differed by a quarter in one of our tests. Real carriers in such a crystal may hop as small polarons, which are left out.", "The remaining notes are on the crystal's structure and ground state.", "In our tests on oxides of divalent Mn or Ni, the gap in r²SCAN with a U was mostly too narrow, by up to 1.8 eV.", "r²SCAN+U+rVV10 can choose the wrong magnetic order, or give one to a crystal that really has none."], "caution": "Some of these results are doubtful; see the notes after them.", "structure": {"cell": {"a": 8.111, "b": 8.037, "c": 3.802, "beta": 90.69}, "sites": [["Mn", "2a", 0, 0, 0], ["N", "4i", 0.2697, 0, 0.0086], ["H", "4i", 0.3206, 0, 0.7656], ["H", "8j", 0.1822, 0.3986, 0.8651], ["Cl", "4h", 0, 0.2213, 0.5]], "relaxed_in": "r²SCAN+U+rVV10 (U = 1.7 eV on Mn)", "starting_structure": "a calculated one from the Materials Project"}, "values": {"electron_mass_mₑ": 0.42, "electron_masses_by_direction_mₑ": {"at 8° from the normal to the ab plane": 0.4, "along b": 0.43, "at 8° from a": 0.44}, "electron_density_of_states_mass_mₑ": 0.42, "effective_density_of_conduction_states_at_300_K_per_cm3": 6.8e+18, "distance_to_the_next_conduction_band_of_its_spin_eV": 0.27, "hole_mass_mₑ": 3.9, "hole_masses_by_direction_mₑ": {"at 4° from c": 2.5, "at 4° from the normal to the bc plane": 2.8, "along b": "over 50"}, "hole_density_of_states_mass_mₑ": 7.9, "effective_density_of_valence_states_at_300_K_per_cm3": 5.5e+20, "distance_to_the_next_valence_band_of_its_spin_eV": 0.71}, "ground_state": {"method": "r²SCAN+U+rVV10", "program": "dft", "energy_above_hull_meV_per_atom": 0, "magnetic_order": "antiferromagnetic"}, "notes_on_the_results": {"notes": ["Holes: 2.47 mₑ at 4° from c, 2.81 at 4° from the normal to the bc plane and 88 along b, with a harmonic mean of 3.89. Their density-of-states mass, with all bands and valleys, is 7.86 mₑ. At the edge's own wavevector, the next band of its spin lies 0.98 eV lower. Among the states within 0.1 eV of the edge, that vertical distance falls to about 0.71 eV.", "The magnetic cell is twice as large as the crystal's primitive cell. That folds the bands, so the next band can be the same one, brought from another wavevector.", "The remaining notes are on the crystal's structure and ground state.", "The crystal's relaxation began in space group C2 with 11 atoms in the primitive cell, and ended within 0.03 Å of the higher symmetry of space group C2/m."], "on_the_method": {"known_error": "We have no test on magnets or on bands as narrow as its holes', whose masses depend strongly on the functional and the U, and whose real carriers often hop as small polarons."}}, "run_times": {"this_property": ["r²SCAN+U+rVV10 single point with band energies, 6 runs (22 atoms, 150 k-points, spin-polarised): from 21 s (bands at 48 k-points) to 39 s (bands at 320 k-points) on 16 vCPUs (Intel Xeon), summing to 2.7 min.", "BoltzTraP2, band interpolation and Boltzmann transport (22 atoms, 6 bands, 520 irreducible k-points): 18 s on 4 vCPUs (Intel Xeon).", "Together these used 45 vCPU-minutes."]}}